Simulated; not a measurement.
{"formula": "RuO2", "space_group": "P4_2/mnm", "property": "dilute substitutional solute", "of": {"solute": "Nb", "on_the_site_of": "Ru"}, "method": {"name": "r²SCAN supercell, relaxed in a fixed cell and corrected for its strain", "program": "dft", "known_error": "In pure non-magnetic metals, plain r²SCAN missed 22 measured heats of solution by 0.13 eV on average and up to 0.5, 32 changes of volume by 0.6 Å³ and up to 3.8, with transition metals' the worst, and 18 bindings with a vacancy by 0.07 eV and up to 0.2, and all three heats at saturation were 0.3 to 0.7 eV too high; no compound was checked; no magnet was checked in this functional."}, "notes": ["One atom of Nb took the place of one of Ru in an antiferromagnetic supercell of 72 atoms that repeats every 9.3 Å, and the atoms were relaxed in the fixed cell.", "No site between the atoms was calculated. Each relaxation kept its starting symmetry, so a lower form with less would have been missed. Zero-point motion and the entropy of vibrations are left out.", "The remaining notes are on the crystal's structure and ground state.", "Without a U, r²SCAN can turn an insulating oxide or halide with moments into a metal.", "r²SCAN can give a metal moments that are too large, or that the real one lacks, and can choose the wrong order."], "caution": "The crystal's structure or ground state is in some doubt; see the notes after the results.", "values": {"replaces": "Ru", "heat_of_solution_from_its_element_eV": -6.74, "chemical_potential_of_the_replaced_atom_for_that_heat_from_its_element_eV": -1.38, "heat_of_solution_at_saturation_eV": 0.28, "change_of_volume_Å3_per_solute_atom": 4.6}, "structure": {"cell": {"a": 4.497, "c": 3.111}, "sites": [["Ru", "2a", 0, 0, 0], ["O", "4f", 0.3045, 0.3045, 0]], "relaxed_in": "r²SCAN", "starting_structure": "a measured one from the Crystallography Open Database"}, "ground_state": {"method": "r²SCAN", "program": "dft", "energy_above_hull_meV_per_atom": 0, "magnetic_order": "antiferromagnetic"}, "notes_on_the_results": {"notes": ["Its heat of solution on Ru is −6.74 eV, counted from bcc Nb (space group Im-3m), so dissolving it gives off heat. That is for the growth of the host that favours the solute most, with a chemical potential, counted from the element at 0 K, of −1.38 eV for Ru, in equilibrium with O₂ gas at 1000 K and 1 bar. At saturation the heat on Ru is 0.28 eV, with chemical potentials, counted from the elements at 0 K, of −5.64 eV for Nb and 0.00 eV for Ru, in equilibrium with elemental Ru and solid Nb₂O₅ from the Materials Project. The higher that is, the less dissolves there. The other elements' sites weren't calculated, and may be cheaper.", "Relaxing moves the nearest atoms: 6 O by 0.01 Å outwards on average. By the cell's stress and the host's bulk modulus, each atom of Nb would swell the crystal by 4.6 Å³, or 44% of a mean atom's volume. For the fixed cell's strain, 0.02 eV has been taken off its energy there. The Nb has next to no moment.", "The remaining notes are on the crystal's structure and ground state.", "The ground state leaves out spin–orbit coupling, which is strong on Ru, and can change or remove the moments, and with them the order and any gap."]}, "run_times": {"this_property": ["Choice of a supercell: 2 s on 16 vCPUs (AMD EPYC).", "r²SCAN single point, 6 runs (spin-polarised): from 39 s (6 atoms, 2,520 k-points) to 8.5 min (72 atoms, 210 k-points) on 16 vCPUs, summing to 13 min.", "r²SCAN relaxation in a fixed cell, 2 runs (72 atoms, 3×3×3 k-mesh, spin-polarised, 5 steps): 97 to 99 s each on 16 vCPUs (AMD EPYC).", "Together these used 4.3 vCPU-hours.", "Its runs, timed or not, include those on the perfect crystal, but not any shared ones behind its elements' energies and its competing phases."]}}